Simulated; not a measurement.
{"formula": "Mg2PtSi2", "space_group": "C2/m", "property": "plasma frequency and Fermi velocity", "method": {"name": "r²SCAN", "program": "The DFT code and BoltzTraP2 26.3.1", "known_error": "In our tests on 28 metals, its plasma frequencies missed the measured ones by 13% in the median and were mostly too high, most of all in the magnets Fe and FeSn, at 1.7 and 2.6 times the measured."}, "notes": ["BoltzTraP2 interpolated the bands from 404 irreducible k-points. The sums over the Fermi surface are at 300 K, without spin–orbit coupling. The plasma frequency is Drude's, unscreened. All electrons are taken to have one mean free path λ, which isn't calculated. Correlations that make electrons heavier are left out."], "values": {"plasma_frequency_eV": 4.48, "rms_fermi_velocity_1e5_m_per_s": 7.37, "resistivity_times_mean_free_path_1e-16_ohm_m2": 19.2, "lowest_plasma_frequency_eV": 3.23, "highest_plasma_frequency_eV": 5.64, "resistivity_times_mean_free_path_along_best_axis_1e-16_ohm_m2": 13.0, "resistivity_times_mean_free_path_along_worst_axis_1e-16_ohm_m2": 32.3}, "structure": {"cell": {"a": 9.516, "b": 4.115, "c": 9.715, "beta": 115.96}, "sites": [["Mg", "4i", 0.0037, 0, 0.3197], ["Mg", "4i", 0.1923, 0, 0.1101], ["Pt", "4i", 0.2757, 0, 0.6602], ["Si", "4i", 0.3605, 0, 0.4468], ["Si", "4i", 0.4782, 0, 0.1105]], "relaxed_in": "r²SCAN", "starting_structure": "a calculated one from the Open Quantum Materials Database"}, "ground_state": {"method": "r²SCAN", "program": "dft", "energy_above_hull_meV_per_atom": 9, "magnetic_order": "none"}, "notes_on_the_results": {"notes": ["The plasma frequency is 5.64 eV along b, 4.24 at 4° from [101] and 3.23 at 2° from [10−1], with a root mean square of 4.48. On their own k-mesh, these sums have 0.24 states per eV and atom at the Fermi level.", "The resistivity times λ is 13.0 × 10⁻¹⁶ Ω m² along b, 20.7 along [101] and 32.3 along [10−1], with a harmonic mean of 19.2."]}, "run_times": {"this_property": ["r²SCAN single point with band energies, 3 runs (10 atoms, 288 k-points): from 8 s (bands at 134 k-points) to 14 s (bands at 320 k-points) on 16 vCPUs (AMD EPYC), summing to 33 s.", "BoltzTraP2, band interpolation and Boltzmann transport, 2 runs (10 atoms, 5 bands): 9 s (134 irreducible k-points) and 10 s (404 irreducible k-points) on 4 vCPUs (AMD EPYC).", "Together these used 10 vCPU-minutes."]}}